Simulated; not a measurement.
{"material": "Nb₂AlC on Si(110)", "family": "metallic compounds on silicon and germanium", "design": {"semiconductor": "Si", "face": "(110)", "contact": "Nb2AlC"}, "name": "Nb₂AlC on Si(110)", "semiconductor": "Si", "semiconductor_face": "(110)", "contact": "Nb2AlC", "contact_structure": "MAX phase", "contact_space_group": "P6_3/mmc", "spin": "none, so any magnetic order is left out", "terminating_element": null, "segregated_element": null, "method": "Periodic cells of alternating semiconductor and contact, each with two interfaces and its own orientation of the contact, which takes the strain. The learned potential PET-MAD chose each cell's endings and arrangement. Our DFT code then relaxed all but the semiconductor's middle in r²SCAN (PAW, 480 eV). A barrier joins r²SCAN's Fermi level to the bulk's HSE06 band edges through the electrostatic potential in that middle, with spin–orbit coupling in the valence edge. It and the interface energy are means of the cell's two interfaces. The interface energy is against the bulk semiconductor and the strained contact, whose strain energy is the learned potential's, at the chemical potentials given, which are in the middle of any range that is left free, and against the pure element for any added atoms. That with no reservoir has each cell at the potentials that favour it least, of those that the two crystals allow. A relaxation has settled once its forces are under 0.12 eV/Å and the next step promises under 0.03 eV, or once they are under 0.35 eV/Å and two steps have gained under 0.03 eV.", "check_against_measurements": {"summary": "This method failed its comparison with measurements on such contacts. Against published barriers of 12 compound contacts on Si and Ge, half of them sputtered nitrides and most with one reading, it was 0.30 eV off (root mean square). The difference between two contacts was 0.36 eV off, which is worse than the 0.26 eV of predicting none, and had the right sign in only 7 of 18 pairs that differ by 0.2 eV or more. Three of the nitrides, including the worst miss, had an amorphous layer at the interface, which the calculation lacks, but it fails without them too. SiGe and interface energies are unchecked. So these values are this method's, and aren't known to be a real contact's.", "properties": {}}, "notes": ["every interface is clean and at 0 K; the search lets the outer 3 to 4 Å of each crystal mix, which for a reactive metal can take up most or all of the contact, as that may be only 11 Å thick", "the search is short and can miss the lowest arrangement, and the barriers have no image lowering or band bending", "the k-mesh is shifted to leave out the zone's centre, so states at a band's very edge aren't sampled; a negative barrier means that the Fermi level lies in the band, and its size is rough", "VASP supplied the band edges' small steps from the k-mesh to the true extrema, and the spin–orbit shift"], "electron_barrier_eV": 0.3, "hole_barrier_eV": 0.82, "hse06_band_gap_eV": 1.12, "interface_energy_J_per_m2": 0.3, "interface_energy_with_no_reservoir_J_per_m2": 1.24, "values_are": "means over the cells", "cells_without_a_result": 0, "barrier_standard_error_eV": 0.08, "barrier_standard_error_is": "from the 0.14 eV by which such a contact's cells usually scatter", "chemical_potentials_against_the_elements_eV": {"Si": 0.0, "Nb": -0.42, "Al": -0.83, "C": -0.83}, "cells": [{"contact_face": "(0001)", "contact_strains_percent": [1.1, -0.9], "area_angstrom2": 83.7, "formula": "C30Al20Nb62Si104", "electron_barrier_eV": 0.3, "hole_barrier_eV": 0.82, "interface_energy_J_per_m2": 0.27, "k_mesh": [6, 2, 1], "largest_force_eV_per_angstrom": 0.097, "relaxation_settled": true, "thickest_mixed_layer_angstrom": 0.3, "contact_atoms": 112, "contact_atoms_over_3.6_angstrom_from_the_semiconductors": 80, "structure_from_the_learned_potential": {"lattice_angstrom": [[0.0, 5.44, 0.0], [-15.386, 0.0, 0.0], [1.128, 1.572, 43.99]], "species": ["Nb", "Nb", "Nb", "Nb", "Nb", "Nb", "Nb", "Nb", "Nb", "Nb", "C", "C", "C", "C", "C", "C", "C", "C", "C", "C", "Nb", "Nb", "Nb", "Nb", "Nb", "Nb", "Nb", "Nb", "Nb", "Nb", "Si", "Si", "Si", "Si", "Si", "Si", "Si", "Si", "Nb", "Si", "Si", "Si", "Si", "Si", "Si", "Si", "Si", "Si", "Si", "Si", "Si", "Si", "Si", "Si", "Si", "Si", "Si", "Si", "Si", "Si", "Si", "Si", "Si", "Si", "Si", "Si", "Si", "Si", "Si", "Si", "Si", "Si", "Si", "Si", "Si", "Si", "Si", "Si", "Si", "Si", "Si", "Si", "Si", "Si", "Si", "Si", "Si", "Si", "Si", "Si", "Si", "Si", "Si", "Si", "Si", "Si", "Si", "Si", "Si", "Si", "Si", "Si", "Si", "Si", "Si", "Si", "Si", "Si", "Si", "Si", "Si", "Si", "Si", "Si", "Si", "Si", "Si", "Si", "Si", "Si", "Si", "Si", "Si", "Si", "Si", "Si", "Si", "Nb", "Si", "Si", "Si", "Si", "Si", "Si", "Si", "Si", "Nb", "Nb", "Nb", "Nb", "Nb", "Nb", "Nb", "Nb", "Nb", "Nb", "C", "C", "C", "C", "C", "C", "C", "C", "C", "C", "Nb", "Nb", "Nb", "Nb", "Nb", "Nb", "Nb", "Nb", "Nb", "Nb", "Al", "Al", "Al", "Al", "Al", "Al", "Al", "Al", "Al", "Al", "Nb", "Nb", "Nb", "Nb", "Nb", "Nb", "Nb", "Nb", "Nb", "Nb", "C", "C", "C", "C", "C", "C", "C", "C", "C", "C", "Nb", "Nb", "Nb", "Nb", "Nb", "Nb", "Nb", "Nb", "Nb", "Nb", "Al", "Al", "Al", "Al", "Al", "Al", "Al", "Al", "Al", "Al"], "cartesian_positions_angstrom": [[-4.331, 1.67, -16.313], [-2.779, 4.409, -16.295], [-8.956, 4.425, -16.29], [-7.409, 1.687, -16.291], [-1.242, 1.697, -16.281], [-5.879, 4.402, -16.285], [-10.514, 1.713, -16.271], [-12.051, 4.449, -16.239], [-15.083, 4.445, -16.228], [-13.576, 1.729, -16.211], [-4.333, 5.31, -15.089], [-8.956, 2.607, -15.084], [-5.882, 2.587, -15.087], [-2.801, 2.566, -15.072], [-7.382, 5.289, -15.054], [-10.486, 5.371, -15.035], [-1.282, 5.359, -15.032], [-12.035, 2.622, -14.992], [-15.121, 2.62, -14.986], [-13.552, 5.383, -14.951], [-4.342, 3.476, -13.88], [-1.29, 3.524, -13.849], [-10.473, 3.557, -13.836], [-8.89, 0.779, -13.813], [-2.822, 0.785, -13.796], [-5.821, 0.793, -13.754], [-7.442, 3.456, -13.748], [-15.149, 0.799, -13.72], [-13.547, 3.571, -13.716], [-11.992, 0.816, -13.709], [-9.504, 2.302, -11.813], [-11.987, 4.344, -11.802], [-4.395, 4.916, -11.773], [-1.21, 2.017, -11.767], [-6.915, 4.939, -11.722], [-5.73, 2.772, -11.722], [-15.31, 4.176, -11.698], [-13.987, 2.049, -11.67], [-9.569, 5.018, -11.418], [-1.818, 1.284, -9.633], [-11.576, 5.308, -9.64], [-3.877, 0.182, -9.624], [-5.744, 1.637, -9.613], [-9.64, 1.438, -9.605], [-13.479, 1.227, -9.567], [-15.357, 5.256, -9.572], [-7.616, 0.176, -9.547], [-3.822, 4.146, -7.752], [-1.924, 2.706, -7.739], [-13.461, 2.642, -7.679], [-7.678, 4.15, -7.691], [-9.608, 2.765, -7.678], [-11.57, 4.035, -7.677], [-5.755, 2.838, -7.645], [-15.37, 3.987, -7.646], [-13.461, 1.324, -5.748], [-9.617, 1.363, -5.773], [-5.753, 1.381, -5.781], [-1.925, 1.368, -5.786], [-11.536, -0.013, -5.772], [-7.689, 0.032, -5.754], [-3.833, 0.007, -5.78], [-0.008, -0.015, -5.774], [-11.539, 4.08, -3.846], [-7.693, 4.08, -3.846], [-3.846, 4.08, -3.846], [0.0, 4.08, -3.846], [-9.616, 2.72, -3.846], [-5.77, 2.72, -3.846], [-1.923, 2.72, -3.846], [-13.462, 2.72, -3.846], [-9.616, 1.36, -1.923], [-5.77, 1.36, -1.923], [-1.923, 1.36, -1.923], [-13.462, 1.36, -1.923], [-7.693, 0.0, -1.923], [-3.846, 0.0, -1.923], [0.0, 0.0, -1.923], [-11.539, 0.0, -1.923], [-7.693, 4.08, 0.0], [-3.846, 4.08, 0.0], [0.0, 4.08, 0.0], [-11.539, 4.08, 0.0], [-5.77, 2.72, 0.0], [-1.923, 2.72, 0.0], [-13.462, 2.72, 0.0], [-9.616, 2.72, 0.0], [-5.77, 1.36, 1.923], [-1.923, 1.36, 1.923], [-13.462, 1.36, 1.923], [-9.616, 1.36, 1.923], [-3.846, 0.0, 1.923], [0.0, 0.0, 1.923], [-11.539, 0.0, 1.923], [-7.693, 0.0, 1.923], [-3.846, 4.08, 3.846], [0.0, 4.08, 3.846], [-11.539, 4.08, 3.846], [-7.693, 4.08, 3.846], [-1.923, 2.72, 3.846], [-13.462, 2.72, 3.846], [-9.616, 2.72, 3.846], [-5.77, 2.72, 3.846], [-1.936, 1.376, 5.774], [-13.464, 1.373, 5.772], [-9.619, 1.329, 5.755], [-5.762, 1.354, 5.78], [-0.005, 0.036, 5.747], [-11.547, -0.003, 5.773], [-7.684, -0.022, 5.782], [-3.855, -0.006, 5.784], [-7.692, 3.962, 7.646], [-1.919, 2.815, 7.643], [-13.506, 2.765, 7.676], [-11.543, 4.035, 7.679], [-15.395, 4.16, 7.68], [-9.615, 2.65, 7.691], [-3.856, 4.097, 7.738], [-5.757, 2.659, 7.748], [-9.559, 1.181, 9.544], [-1.91, 1.545, 9.569], [-0.034, 0.132, 9.57], [-11.586, 5.362, 9.605], [-7.682, 5.165, 9.612], [-5.817, 1.18, 9.618], [-13.518, 1.49, 9.639], [-3.759, 0.077, 9.634], [-11.511, 1.786, 11.415], [-0.534, 4.758, 11.676], [-1.86, 2.626, 11.697], [-7.667, 4.03, 11.723], [-8.858, 1.857, 11.718], [-3.137, 4.782, 11.765], [-6.338, 1.881, 11.769], [-13.932, 2.464, 11.793], [-11.444, 4.493, 11.811], [-13.94, 0.547, 13.701], [-1.713, 0.562, 13.715], [-0.111, 3.23, 13.716], [-9.39, 3.345, 13.738], [-7.767, 0.57, 13.752], [-4.77, 0.575, 13.789], [-10.837, 0.582, 13.808], [-12.422, 3.243, 13.831], [-3.238, 3.276, 13.842], [-6.29, 3.324, 13.875], [-0.112, 1.416, 14.955], [-1.685, 4.177, 14.989], [-13.983, 4.179, 14.996], [-3.23, 1.44, 15.032], [-12.435, 1.43, 15.036], [-9.328, 1.509, 15.051], [-4.749, 4.231, 15.07], [-10.903, 4.195, 15.084], [-7.828, 4.211, 15.086], [-6.278, 1.488, 15.087], [-0.139, 5.071, 16.211], [-1.647, 2.353, 16.225], [-13.997, 2.353, 16.238], [-12.458, 5.089, 16.268], [-7.825, 2.398, 16.284], [-3.193, 5.101, 16.279], [-9.354, 5.112, 16.286], [-10.899, 2.376, 16.283], [-4.728, 2.39, 16.29], [-6.278, 5.128, 16.309], [-14.004, 0.562, 18.494], [-12.463, 3.277, 18.501], [-1.649, 0.571, 18.5], [-0.138, 3.284, 18.49], [-4.73, 0.576, 18.521], [-3.178, 3.278, 18.508], [-7.833, 0.588, 18.524], [-6.281, 3.294, 18.524], [-10.914, 0.57, 18.511], [-9.37, 3.303, 18.515], [-13.984, 2.377, 20.744], [-12.447, 5.099, 20.741], [-1.665, 2.376, 20.751], [-0.132, 5.095, 20.748], [-4.742, 2.378, 20.752], [-3.202, 5.095, 20.749], [-7.828, 2.384, 20.753], [-6.286, 5.101, 20.752], [-10.908, 2.382, 20.746], [-9.369, 5.104, 20.751], [-0.129, 1.465, 21.994], [-13.98, 4.187, 21.988], [-3.205, 1.463, 21.994], [-1.667, 4.183, 21.996], [-6.288, 1.469, 21.992], [-4.746, 4.186, 21.992], [-9.37, 1.474, 21.992], [-7.83, 4.192, 21.994], [-12.444, 1.47, 21.985], [-10.908, 4.193, 21.987], [-13.973, 0.556, 23.229], [-12.441, 3.279, 23.228], [-1.663, 0.552, 23.232], [-0.123, 3.274, 23.234], [-4.747, 0.552, 23.23], [-3.205, 3.271, 23.231], [-7.831, 0.559, 23.232], [-6.289, 3.276, 23.23], [-10.908, 0.56, 23.231], [-9.371, 3.281, 23.234], [-13.955, 2.363, 25.481], [-12.444, 5.087, 25.489], [-1.653, 2.355, 25.464], [-0.101, 5.092, 25.475], [-4.758, 2.344, 25.46], [-3.206, 5.076, 25.46], [-7.84, 2.369, 25.468], [-6.294, 5.072, 25.466], [-10.926, 2.374, 25.483], [-9.387, 5.098, 25.477]]}, "structure_relaxed_in_r2scan": {"lattice_angstrom": [[0.0, 5.44, 0.0], [-15.386, 0.0, 0.0], [1.152, 1.555, 44.011]], "species": ["Nb", "Nb", "Nb", "Nb", "Nb", "Nb", "Nb", "Nb", "Nb", "Nb", "C", "C", "C", "C", "C", "C", "C", "C", "C", "C", "Nb", "Nb", "Nb", "Nb", "Nb", "Nb", "Nb", "Nb", "Nb", "Nb", "Si", "Si", "Si", "Si", "Si", "Si", "Si", "Si", "Nb", "Si", "Si", "Si", "Si", "Si", "Si", "Si", "Si", "Si", "Si", "Si", "Si", "Si", "Si", "Si", "Si", "Si", "Si", "Si", "Si", "Si", "Si", "Si", "Si", "Si", "Si", "Si", "Si", "Si", "Si", "Si", "Si", "Si", "Si", "Si", "Si", "Si", "Si", "Si", "Si", "Si", "Si", "Si", "Si", "Si", "Si", "Si", "Si", "Si", "Si", "Si", "Si", "Si", "Si", "Si", "Si", "Si", "Si", "Si", "Si", "Si", "Si", "Si", "Si", "Si", "Si", "Si", "Si", "Si", "Si", "Si", "Si", "Si", "Si", "Si", "Si", "Si", "Si", "Si", "Si", "Si", "Si", "Si", "Si", "Si", "Si", "Si", "Si", "Nb", "Si", "Si", "Si", "Si", "Si", "Si", "Si", "Si", "Nb", "Nb", "Nb", "Nb", "Nb", "Nb", "Nb", "Nb", "Nb", "Nb", "C", "C", "C", "C", "C", "C", "C", "C", "C", "C", "Nb", "Nb", "Nb", "Nb", "Nb", "Nb", "Nb", "Nb", "Nb", "Nb", "Al", "Al", "Al", "Al", "Al", "Al", "Al", "Al", "Al", "Al", "Nb", "Nb", "Nb", "Nb", "Nb", "Nb", "Nb", "Nb", "Nb", "Nb", "C", "C", "C", "C", "C", "C", "C", "C", "C", "C", "Nb", "Nb", "Nb", "Nb", "Nb", "Nb", "Nb", "Nb", "Nb", "Nb", "Al", "Al", "Al", "Al", "Al", "Al", "Al", "Al", "Al", "Al"], "cartesian_positions_angstrom": [[-4.365, 1.679, -16.308], [-2.815, 4.407, -16.305], [-8.981, 4.448, -16.298], [-7.438, 1.717, -16.294], [-1.278, 1.686, -16.299], [-5.916, 4.427, -16.305], [-10.542, 1.731, -16.284], [-12.08, 4.449, -16.272], [-15.113, 4.447, -16.249], [-13.609, 1.73, -16.244], [-4.364, 5.317, -15.077], [-8.98, 2.651, -15.087], [-5.907, 2.589, -15.075], [-2.832, 2.578, -15.076], [-7.417, 5.326, -15.047], [-10.535, 5.386, -15.058], [-1.308, 5.353, -15.044], [-12.063, 2.638, -15.009], [-15.158, 2.625, -15.026], [-13.577, 5.383, -14.975], [-4.372, 3.483, -13.894], [-1.314, 3.525, -13.86], [-10.502, 3.585, -13.833], [-8.958, 0.832, -13.841], [-2.827, 0.793, -13.8], [-5.862, 0.755, -13.761], [-7.438, 3.513, -13.754], [-15.174, 0.808, -13.725], [-13.574, 3.564, -13.726], [-12.045, 0.822, -13.746], [-9.346, 2.374, -11.792], [-12.005, 4.415, -11.824], [-4.338, 4.923, -11.776], [-1.252, 2.016, -11.774], [-6.838, 4.868, -11.657], [-5.672, 2.768, -11.695], [-15.355, 4.201, -11.704], [-14.059, 2.058, -11.685], [-9.544, 5.047, -11.477], [-1.817, 1.3, -9.614], [-11.587, 5.302, -9.675], [-3.85, 0.145, -9.603], [-5.722, 1.595, -9.604], [-9.608, 1.424, -9.636], [-13.468, 1.264, -9.576], [-15.35, 5.285, -9.573], [-7.601, 0.146, -9.524], [-3.819, 4.13, -7.73], [-1.915, 2.711, -7.724], [-13.458, 2.662, -7.679], [-7.679, 4.123, -7.687], [-9.619, 2.751, -7.693], [-11.566, 4.05, -7.693], [-5.748, 2.816, -7.641], [-15.368, 4.005, -7.644], [-13.457, 1.332, -5.753], [-9.618, 1.364, -5.776], [-5.756, 1.368, -5.777], [-1.923, 1.368, -5.78], [-11.535, -0.012, -5.775], [-7.695, 0.019, -5.758], [-3.829, 0.006, -5.775], [-0.002, -0.007, -5.77], [-11.539, 4.08, -3.846], [-7.693, 4.08, -3.846], [-3.846, 4.08, -3.846], [0.0, 4.08, -3.846], [-9.616, 2.72, -3.846], [-5.77, 2.72, -3.846], [-1.923, 2.72, -3.846], [-13.462, 2.72, -3.846], [-9.616, 1.36, -1.923], [-5.77, 1.36, -1.923], [-1.923, 1.36, -1.923], [-13.462, 1.36, -1.923], [-7.693, 0.0, -1.923], [-3.846, 0.0, -1.923], [0.0, 0.0, -1.923], [-11.539, 0.0, -1.923], [-7.693, 4.08, 0.0], [-3.846, 4.08, 0.0], [0.0, 4.08, 0.0], [-11.539, 4.08, 0.0], [-5.77, 2.72, 0.0], [-1.923, 2.72, 0.0], [-13.462, 2.72, 0.0], [-9.616, 2.72, 0.0], [-5.77, 1.36, 1.923], [-1.923, 1.36, 1.923], [-13.462, 1.36, 1.923], [-9.616, 1.36, 1.923], [-3.846, 0.0, 1.923], [0.0, 0.0, 1.923], [-11.539, 0.0, 1.923], [-7.693, 0.0, 1.923], [-3.846, 4.08, 3.846], [0.0, 4.08, 3.846], [-11.539, 4.08, 3.846], [-7.693, 4.08, 3.846], [-1.923, 2.72, 3.846], [-13.462, 2.72, 3.846], [-9.616, 2.72, 3.846], [-5.77, 2.72, 3.846], [-1.927, 1.368, 5.769], [-13.46, 1.374, 5.774], [-9.62, 1.342, 5.757], [-5.754, 1.356, 5.775], [0.004, 0.03, 5.751], [-11.543, -0.001, 5.774], [-7.681, -0.006, 5.774], [-3.848, -0.005, 5.778], [-7.675, 3.988, 7.638], [-1.909, 2.799, 7.64], [-13.493, 2.755, 7.689], [-11.546, 4.054, 7.69], [-15.384, 4.142, 7.677], [-9.606, 2.682, 7.683], [-3.841, 4.094, 7.722], [-5.745, 2.676, 7.726], [-9.529, 1.219, 9.518], [-1.892, 1.52, 9.568], [-0.01, 0.102, 9.572], [-11.537, 5.382, 9.631], [-7.649, 5.212, 9.599], [-5.778, 1.222, 9.598], [-13.516, 1.503, 9.671], [-3.746, 0.067, 9.61], [-11.472, 1.76, 11.471], [-0.603, 4.749, 11.68], [-1.898, 2.604, 11.699], [-7.599, 4.039, 11.689], [-8.766, 1.942, 11.649], [-3.18, 4.789, 11.768], [-6.268, 1.884, 11.769], [-13.934, 2.392, 11.818], [-11.28, 4.433, 11.786], [-13.974, 0.546, 13.742], [-1.718, 0.559, 13.719], [-0.118, 3.243, 13.72], [-9.367, 3.296, 13.746], [-7.792, 0.614, 13.753], [-4.756, 0.574, 13.793], [-10.887, 0.536, 13.834], [-12.431, 3.223, 13.827], [-3.243, 3.282, 13.854], [-6.301, 3.324, 13.887], [-0.121, 1.424, 14.969], [-1.701, 4.182, 15.02], [-13.992, 4.169, 15.003], [-3.238, 1.454, 15.038], [-12.464, 1.422, 15.052], [-9.346, 1.484, 15.039], [-4.761, 4.229, 15.069], [-10.908, 4.159, 15.08], [-7.836, 4.22, 15.068], [-6.294, 1.49, 15.069], [-0.153, 5.077, 16.238], [-1.658, 2.359, 16.243], [-14.009, 2.358, 16.266], [-12.471, 5.078, 16.278], [-7.845, 2.382, 16.297], [-3.207, 5.121, 16.292], [-9.366, 5.092, 16.288], [-10.909, 2.361, 16.29], [-4.745, 2.4, 16.298], [-6.294, 5.13, 16.301], [-14.007, 0.569, 18.507], [-12.462, 3.282, 18.515], [-1.659, 0.587, 18.513], [-0.146, 3.301, 18.505], [-4.752, 0.59, 18.532], [-3.188, 3.29, 18.519], [-7.843, 0.595, 18.531], [-6.291, 3.314, 18.53], [-10.92, 0.571, 18.522], [-9.382, 3.306, 18.526], [-13.991, 2.375, 20.749], [-12.453, 5.095, 20.746], [-1.672, 2.374, 20.756], [-0.14, 5.091, 20.753], [-4.753, 2.382, 20.754], [-3.212, 5.097, 20.749], [-7.837, 2.385, 20.756], [-6.297, 5.106, 20.758], [-10.915, 2.381, 20.753], [-9.376, 5.103, 20.758], [-0.138, 1.456, 22.003], [-13.988, 4.179, 21.998], [-3.214, 1.458, 22.0], [-1.676, 4.175, 22.004], [-6.294, 1.467, 22.004], [-4.754, 4.184, 21.999], [-9.376, 1.469, 22.005], [-7.837, 4.19, 22.006], [-12.451, 1.464, 21.996], [-10.914, 4.186, 22.002], [-13.982, 0.543, 23.245], [-12.451, 3.268, 23.249], [-1.674, 0.537, 23.25], [-0.134, 3.26, 23.255], [-4.754, 0.545, 23.249], [-3.217, 3.261, 23.247], [-7.838, 0.554, 23.252], [-6.296, 3.271, 23.247], [-10.917, 0.551, 23.252], [-9.378, 3.274, 23.255], [-13.964, 2.332, 25.49], [-12.452, 5.061, 25.498], [-1.673, 2.332, 25.472], [-0.108, 5.072, 25.485], [-4.764, 2.334, 25.474], [-3.211, 5.05, 25.475], [-7.842, 2.361, 25.48], [-6.304, 5.063, 25.478], [-10.927, 2.354, 25.495], [-9.385, 5.084, 25.488]]}}, {"contact_face": "(0001)", "contact_strains_percent": [3.2, 1.1], "area_angstrom2": 104.6, "formula": "C36Al24Nb75Si130", "electron_barrier_eV": 0.3, "hole_barrier_eV": 0.82, "interface_energy_J_per_m2": 0.23, "k_mesh": [6, 2, 1], "largest_force_eV_per_angstrom": 0.082, "relaxation_settled": true, "thickest_mixed_layer_angstrom": 0.4, "contact_atoms": 135, "contact_atoms_over_3.6_angstrom_from_the_semiconductors": 95, "structure_from_the_learned_potential": {"lattice_angstrom": [[0.0, 5.44, 0.0], [-19.232, 0.0, 0.0], [4.384, -1.221, 43.657]], "species": ["Nb", "Nb", "Nb", "Nb", "Nb", "Nb", "Nb", "Nb", "Nb", "Nb", "Nb", "Nb", "C", "C", "C", "C", "C", "C", "C", "C", "C", "C", "C", "C", "Nb", "Nb", "Nb", "Nb", "Nb", "Nb", "Nb", "Nb", "Nb", "Nb", "Nb", "Nb", "Si", "Si", "Si", "Si", "Si", "Si", "Si", "Si", "Si", "Si", "Nb", "Si", "Si", "Si", "Si", "Si", "Si", "Si", "Si", "Si", "Si", "Si", "Si", "Si", "Si", "Si", "Si", "Si", "Si", "Si", "Si", "Si", "Si", "Si", "Si", "Si", "Si", "Si", "Si", "Si", "Si", "Si", "Si", "Si", "Si", "Si", "Si", "Si", "Si", "Si", "Si", "Si", "Si", "Si", "Si", "Si", "Si", "Si", "Si", "Si", "Si", "Si", "Si", "Si", "Si", "Si", "Si", "Si", "Si", "Si", "Si", "Si", "Si", "Si", "Si", "Si", "Si", "Si", "Si", "Si", "Si", "Si", "Si", "Si", "Si", "Si", "Si", "Si", "Si", "Si", "Si", "Si", "Si", "Si", "Si", "Si", "Si", "Si", "Si", "Si", "Si", "Si", "Si", "Si", "Si", "Si", "Si", "Si", "Si", "Si", "Si", "Si", "Si", "Si", "Si", "Si", "Si", "Si", "Si", "Si", "Si", "Nb", "Nb", "Si", "Si", "Si", "Si", "Si", "Si", "Si", "Si", "Si", "Si", "Nb", "Nb", "Nb", "Nb", "Nb", "Nb", "Nb", "Nb", "Nb", "Nb", "Nb", "Nb", "C", "C", "C", "C", "C", "C", "C", "C", "C", "C", "C", "C", "Nb", "Nb", "Nb", "Nb", "Nb", "Nb", "Nb", "Nb", "Nb", "Nb", "Nb", "Nb", "Al", "Al", "Al", "Al", "Al", "Al", "Al", "Al", "Al", "Al", "Al", "Al", "Nb", "Nb", "Nb", "Nb", "Nb", "Nb", "Nb", "Nb", "Nb", "Nb", "Nb", "Nb", "C", "C", "C", "C", "C", "C", "C", "C", "C", "C", "C", "C", "Nb", "Nb", "Nb", "Nb", "Nb", "Nb", "Nb", "Nb", "Nb", "Nb", "Nb", "Nb", "Al", "Al", "Al", "Al", "Al", "Al", "Al", "Al", "Al", "Al", "Al", "Al"], "cartesian_positions_angstrom": [[-11.884, 1.723, -16.241], [-16.68, 4.481, -16.228], [-8.656, 1.756, -16.216], [-10.271, 4.466, -16.224], [-15.068, 1.742, -16.215], [-18.312, 1.78, -16.203], [-13.484, 4.451, -16.203], [-7.058, 4.512, -16.15], [-0.69, 4.526, -16.148], [-5.475, 1.794, -16.108], [-2.285, 1.807, -16.103], [-3.87, 4.518, -16.077], [-16.688, 2.658, -15.059], [-10.284, 2.607, -15.052], [-11.891, 5.338, -15.04], [-13.476, 2.637, -15.032], [-15.048, 5.335, -15.02], [-18.276, 5.426, -15.007], [-8.694, 5.424, -14.986], [-0.657, 2.685, -14.952], [-7.093, 2.662, -14.944], [-5.502, 5.44, -14.893], [-3.885, 2.701, -14.873], [-2.248, 5.457, -14.877], [-8.708, 3.572, -13.861], [-18.253, 3.611, -13.816], [-16.62, 0.82, -13.812], [-11.853, 3.498, -13.81], [-10.321, 0.822, -13.797], [-15.119, 3.496, -13.748], [-13.438, 0.838, -13.732], [-5.54, 3.63, -13.688], [-2.198, 3.635, -13.676], [-0.606, 0.876, -13.693], [-7.137, 0.854, -13.682], [-3.887, 0.884, -13.66], [-17.222, 2.338, -11.819], [-9.18, 2.21, -11.818], [-0.542, 4.416, -11.803], [-7.427, 4.253, -11.752], [-12.098, 4.971, -11.75], [-14.618, 4.977, -11.732], [-13.407, 2.807, -11.723], [-2.539, 2.06, -11.671], [-5.284, 2.09, -11.654], [-3.876, 4.201, -11.657], [-17.307, 5.038, -11.433], [-9.503, 1.352, -9.673], [-7.624, 5.324, -9.654], [-0.07, 5.344, -9.645], [-17.347, 1.461, -9.614], [-11.563, 0.224, -9.607], [-1.982, 1.255, -9.57], [-13.443, 1.669, -9.612], [-5.708, 1.225, -9.544], [-3.837, 5.259, -9.543], [-15.318, 0.198, -9.556], [-11.506, 4.171, -7.75], [-9.595, 2.743, -7.75], [-15.375, 4.169, -7.698], [-1.93, 2.652, -7.674], [-5.768, 2.647, -7.671], [-7.658, 4.04, -7.693], [-0.043, 4.053, -7.685], [-17.31, 2.785, -7.685], [-3.849, 3.968, -7.631], [-13.446, 2.865, -7.645], [-13.447, 1.394, -5.788], [-9.608, 1.386, -5.797], [-5.771, 1.321, -5.745], [-1.921, 1.325, -5.747], [-17.312, 1.374, -5.779], [-11.52, 0.024, -5.777], [-7.7, -0.012, -5.78], [-3.846, -0.03, -5.766], [0.004, -0.009, -5.771], [-15.384, 0.04, -5.755], [-11.539, 4.08, -3.846], [-7.693, 4.08, -3.846], [-3.846, 4.08, -3.846], [0.0, 4.08, -3.846], [-15.386, 4.08, -3.846], [-9.616, 2.72, -3.846], [-5.77, 2.72, -3.846], [-1.923, 2.72, -3.846], [-17.309, 2.72, -3.846], [-13.462, 2.72, -3.846], [-9.616, 1.36, -1.923], [-5.77, 1.36, -1.923], [-1.923, 1.36, -1.923], [-17.309, 1.36, -1.923], [-13.462, 1.36, -1.923], [-7.693, 0.0, -1.923], [-3.846, 0.0, -1.923], [-19.232, 0.0, -1.923], [-15.386, 0.0, -1.923], [-11.539, 0.0, -1.923], [-7.693, 4.08, 0.0], [-3.846, 4.08, 0.0], [0.0, 4.08, 0.0], [-15.386, 4.08, 0.0], [-11.539, 4.08, 0.0], [-5.77, 2.72, 0.0], [-1.923, 2.72, 0.0], [-17.309, 2.72, 0.0], [-13.462, 2.72, 0.0], [-9.616, 2.72, 0.0], [-5.77, 1.36, 1.923], [-1.923, 1.36, 1.923], [-17.309, 1.36, 1.923], [-13.462, 1.36, 1.923], [-9.616, 1.36, 1.923], [-3.846, 0.0, 1.923], [-19.232, 0.0, 1.923], [-15.386, 0.0, 1.923], [-11.539, 0.0, 1.923], [-7.693, 0.0, 1.923], [-3.846, 4.08, 3.846], [0.0, 4.08, 3.846], [-15.386, 4.08, 3.846], [-11.539, 4.08, 3.846], [-7.693, 4.08, 3.846], [-1.923, 2.72, 3.846], [-17.309, 2.72, 3.846], [-13.462, 2.72, 3.846], [-9.616, 2.72, 3.846], [-5.77, 2.72, 3.846], [-1.92, 1.344, 5.758], [-17.304, 1.403, 5.777], [-13.452, 1.383, 5.783], [-9.629, 1.351, 5.794], [-5.792, 1.297, 5.736], [0.017, 0.033, 5.742], [-15.387, 0.048, 5.746], [-11.538, -0.01, 5.798], [-7.72, -0.051, 5.797], [-3.854, -0.018, 5.769], [-3.886, 3.963, 7.622], [-1.878, 2.758, 7.631], [-7.699, 3.935, 7.681], [-13.49, 2.82, 7.663], [-17.293, 2.815, 7.674], [-19.208, 4.146, 7.666], [-15.392, 4.184, 7.685], [-5.792, 2.579, 7.68], [-11.548, 4.098, 7.766], [-9.648, 2.646, 7.78], [-15.399, 0.175, 9.56], [-5.788, 1.137, 9.576], [-19.178, 0.111, 9.568], [-13.508, 1.555, 9.598], [-7.704, 5.156, 9.648], [-3.94, 5.068, 9.67], [-17.296, 1.55, 9.635], [-9.592, 1.162, 9.66], [-1.806, 1.622, 9.674], [-11.671, 0.072, 9.678], [-1.901, 4.873, 11.342], [-3.784, 1.715, 11.379], [-15.079, 4.728, 11.68], [-6.53, 1.845, 11.73], [-13.654, 2.635, 11.724], [-7.691, 3.999, 11.756], [-17.207, 2.64, 11.735], [-18.478, 4.936, 11.771], [-12.352, 4.786, 11.806], [-9.07, 1.848, 11.821], [-4.421, 4.298, 11.843], [-1.179, 2.295, 11.828], [-13.839, 0.567, 13.712], [-18.798, 3.259, 13.718], [-17.089, 0.556, 13.713], [-5.9, 3.299, 13.752], [-15.482, 3.219, 13.726], [-7.579, 0.548, 13.779], [-2.738, 3.272, 13.781], [-1.111, 0.547, 13.774], [-10.674, 0.564, 13.816], [-4.34, 0.544, 13.823], [-12.256, 3.271, 13.863], [-9.098, 3.312, 13.906], [-17.104, 4.168, 14.923], [-18.692, 1.434, 14.951], [-15.482, 1.427, 14.958], [-13.88, 4.173, 14.971], [-12.273, 1.426, 15.025], [-5.933, 1.457, 15.036], [-2.711, 1.439, 15.026], [-1.105, 4.164, 15.019], [-10.696, 4.221, 15.076], [-9.108, 1.469, 15.094], [-4.296, 4.174, 15.077], [-7.51, 4.194, 15.097], [-17.098, 2.354, 16.142], [-15.492, 5.062, 16.146], [-18.683, 5.059, 16.166], [-13.911, 2.343, 16.184], [-1.068, 2.338, 16.198], [-7.485, 2.362, 16.248], [-5.908, 5.075, 16.238], [-4.301, 2.353, 16.23], [-2.677, 5.069, 16.229], [-12.319, 5.082, 16.244], [-10.715, 2.368, 16.261], [-9.109, 5.104, 16.296], [-9.101, 3.239, 18.457], [-7.467, 0.546, 18.456], [-12.366, 3.242, 18.439], [-10.751, 0.541, 18.454], [-15.526, 3.257, 18.401], [-13.963, 0.543, 18.42], [-18.684, 3.251, 18.397], [-17.096, 0.54, 18.391], [-2.674, 3.236, 18.421], [-1.045, 0.53, 18.41], [-5.885, 3.258, 18.445], [-4.295, 0.537, 18.436], [-9.106, 5.072, 20.631], [-7.491, 2.352, 20.645], [-12.335, 5.074, 20.641], [-10.724, 2.354, 20.639], [-15.525, 5.078, 20.637], [-13.933, 2.356, 20.646], [-18.707, 5.078, 20.623], [-17.115, 2.359, 20.629], [-2.675, 5.076, 20.624], [-1.072, 2.357, 20.623], [-5.882, 5.072, 20.646], [-4.278, 2.354, 20.638], [-10.72, 4.17, 21.842], [-9.107, 1.446, 21.84], [-13.931, 4.173, 21.862], [-12.329, 1.45, 21.855], [-17.123, 4.177, 21.849], [-15.529, 1.454, 21.859], [-1.075, 4.179, 21.835], [-18.714, 1.458, 21.84], [-4.272, 4.172, 21.848], [-2.672, 1.452, 21.84], [-7.495, 4.169, 21.846], [-5.881, 1.447, 21.853], [-9.105, 3.26, 23.043], [-7.496, 0.54, 23.052], [-12.322, 3.266, 23.063], [-10.713, 0.542, 23.047], [-15.536, 3.274, 23.068], [-13.931, 0.55, 23.074], [-18.718, 3.274, 23.061], [-17.13, 0.555, 23.066], [-2.665, 3.27, 23.052], [-1.072, 0.553, 23.057], [-5.88, 3.263, 23.054], [-4.268, 0.547, 23.061], [-9.115, 5.058, 25.239], [-7.501, 2.358, 25.24], [-12.31, 5.095, 25.253], [-10.696, 2.348, 25.246], [-15.583, 5.105, 25.286], [-13.961, 2.395, 25.269], [-18.724, 5.094, 25.308], [-17.162, 2.387, 25.305], [-2.626, 5.086, 25.275], [-1.054, 2.383, 25.301], [-5.877, 5.073, 25.244], [-4.241, 2.387, 25.258]]}, "structure_relaxed_in_r2scan": {"lattice_angstrom": [[0.0, 5.44, 0.0], [-19.232, 0.0, 0.0], [4.484, -1.26, 43.705]], "species": ["Nb", "Nb", "Nb", "Nb", "Nb", "Nb", "Nb", "Nb", "Nb", "Nb", "Nb", "Nb", "C", "C", "C", "C", "C", "C", "C", "C", "C", "C", "C", "C", "Nb", "Nb", "Nb", "Nb", "Nb", "Nb", "Nb", "Nb", "Nb", "Nb", "Nb", "Nb", "Si", "Si", "Si", "Si", "Si", "Si", "Si", "Si", "Si", "Si", "Nb", "Si", "Si", "Si", "Si", "Si", "Si", "Si", "Si", "Si", "Si", "Si", "Si", "Si", "Si", "Si", "Si", "Si", "Si", "Si", "Si", "Si", "Si", "Si", "Si", "Si", "Si", "Si", "Si", "Si", "Si", "Si", "Si", "Si", "Si", "Si", "Si", "Si", "Si", "Si", "Si", "Si", "Si", "Si", "Si", "Si", "Si", "Si", "Si", "Si", "Si", "Si", "Si", "Si", "Si", "Si", "Si", "Si", "Si", "Si", "Si", "Si", "Si", "Si", "Si", "Si", "Si", "Si", "Si", "Si", "Si", "Si", "Si", "Si", "Si", "Si", "Si", "Si", "Si", "Si", "Si", "Si", "Si", "Si", "Si", "Si", "Si", "Si", "Si", "Si", "Si", "Si", "Si", "Si", "Si", "Si", "Si", "Si", "Si", "Si", "Si", "Si", "Si", "Si", "Si", "Si", "Si", "Si", "Si", "Si", "Si", "Nb", "Nb", "Si", "Si", "Si", "Si", "Si", "Si", "Si", "Si", "Si", "Si", "Nb", "Nb", "Nb", "Nb", "Nb", "Nb", "Nb", "Nb", "Nb", "Nb", "Nb", "Nb", "C", "C", "C", "C", "C", "C", "C", "C", "C", "C", "C", "C", "Nb", "Nb", "Nb", "Nb", "Nb", "Nb", "Nb", "Nb", "Nb", "Nb", "Nb", "Nb", "Al", "Al", "Al", "Al", "Al", "Al", "Al", "Al", "Al", "Al", "Al", "Al", "Nb", "Nb", "Nb", "Nb", "Nb", "Nb", "Nb", "Nb", "Nb", "Nb", "Nb", "Nb", "C", "C", "C", "C", "C", "C", "C", "C", "C", "C", "C", "C", "Nb", "Nb", "Nb", "Nb", "Nb", "Nb", "Nb", "Nb", "Nb", "Nb", "Nb", "Nb", "Al", "Al", "Al", "Al", "Al", "Al", "Al", "Al", "Al", "Al", "Al", "Al"], "cartesian_positions_angstrom": [[-11.966, 1.754, -16.258], [-16.767, 4.527, -16.246], [-8.743, 1.787, -16.214], [-10.349, 4.491, -16.248], [-15.16, 1.795, -16.239], [-18.395, 1.817, -16.222], [-13.583, 4.501, -16.264], [-7.142, 4.54, -16.161], [-0.768, 4.546, -16.19], [-5.558, 1.823, -16.136], [-2.362, 1.832, -16.146], [-3.946, 4.546, -16.106], [-16.756, 2.719, -15.067], [-10.38, 2.654, -15.037], [-11.984, 5.373, -15.067], [-13.57, 2.655, -15.059], [-15.131, 5.392, -15.026], [-18.38, 5.46, -15.028], [-8.772, 5.435, -14.988], [-0.732, 2.723, -14.965], [-7.177, 2.714, -14.941], [-5.573, 5.471, -14.906], [-3.959, 2.725, -14.917], [-2.317, 5.482, -14.908], [-8.801, 3.584, -13.816], [-18.312, 3.657, -13.824], [-16.736, 0.879, -13.854], [-11.985, 3.548, -13.894], [-10.393, 0.842, -13.807], [-15.161, 3.573, -13.756], [-13.518, 0.816, -13.765], [-5.594, 3.65, -13.698], [-2.267, 3.65, -13.694], [-0.716, 0.908, -13.723], [-7.202, 0.899, -13.676], [-3.96, 0.91, -13.691], [-17.062, 2.426, -11.819], [-9.046, 2.014, -11.834], [-0.572, 4.508, -11.838], [-7.63, 4.548, -11.782], [-11.985, 5.002, -11.788], [-14.528, 4.916, -11.675], [-13.346, 2.829, -11.711], [-2.596, 2.056, -11.7], [-5.343, 2.023, -11.706], [-3.95, 4.205, -11.683], [-17.288, 5.07, -11.493], [-9.478, 1.359, -9.632], [-7.633, 5.33, -9.574], [-0.077, 5.342, -9.683], [-17.314, 1.462, -9.662], [-11.522, 0.197, -9.602], [-1.983, 1.269, -9.588], [-13.407, 1.635, -9.621], [-5.72, 1.239, -9.542], [-3.849, 5.269, -9.559], [-15.299, 0.183, -9.548], [-11.505, 4.161, -7.738], [-9.595, 2.744, -7.725], [-15.374, 4.152, -7.705], [-1.928, 2.659, -7.684], [-5.752, 2.645, -7.66], [-7.648, 4.02, -7.652], [-0.039, 4.061, -7.71], [-17.315, 2.77, -7.706], [-3.844, 3.982, -7.634], [-13.441, 2.845, -7.652], [-13.448, 1.385, -5.788], [-9.609, 1.38, -5.789], [-5.762, 1.319, -5.74], [-1.915, 1.33, -5.756], [-17.312, 1.376, -5.787], [-11.519, 0.021, -5.774], [-7.692, -0.008, -5.768], [-3.838, -0.026, -5.765], [0.008, -0.013, -5.78], [-15.388, 0.031, -5.762], [-11.539, 4.08, -3.846], [-7.693, 4.08, -3.846], [-3.846, 4.08, -3.846], [0.0, 4.08, -3.846], [-15.386, 4.08, -3.846], [-9.616, 2.72, -3.846], [-5.77, 2.72, -3.846], [-1.923, 2.72, -3.846], [-17.309, 2.72, -3.846], [-13.462, 2.72, -3.846], [-9.616, 1.36, -1.923], [-5.77, 1.36, -1.923], [-1.923, 1.36, -1.923], [-17.309, 1.36, -1.923], [-13.462, 1.36, -1.923], [-7.693, 0.0, -1.923], [-3.846, 0.0, -1.923], [-19.232, 0.0, -1.923], [-15.386, 0.0, -1.923], [-11.539, 0.0, -1.923], [-7.693, 4.08, 0.0], [-3.846, 4.08, 0.0], [0.0, 4.08, 0.0], [-15.386, 4.08, 0.0], [-11.539, 4.08, 0.0], [-5.77, 2.72, 0.0], [-1.923, 2.72, 0.0], [-17.309, 2.72, 0.0], [-13.462, 2.72, 0.0], [-9.616, 2.72, 0.0], [-5.77, 1.36, 1.923], [-1.923, 1.36, 1.923], [-17.309, 1.36, 1.923], [-13.462, 1.36, 1.923], [-9.616, 1.36, 1.923], [-3.846, 0.0, 1.923], [-19.232, 0.0, 1.923], [-15.386, 0.0, 1.923], [-11.539, 0.0, 1.923], [-7.693, 0.0, 1.923], [-3.846, 4.08, 3.846], [0.0, 4.08, 3.846], [-15.386, 4.08, 3.846], [-11.539, 4.08, 3.846], [-7.693, 4.08, 3.846], [-1.923, 2.72, 3.846], [-17.309, 2.72, 3.846], [-13.462, 2.72, 3.846], [-9.616, 2.72, 3.846], [-5.77, 2.72, 3.846], [-1.924, 1.349, 5.765], [-17.305, 1.396, 5.778], [-13.456, 1.378, 5.777], [-9.635, 1.361, 5.787], [-5.786, 1.312, 5.742], [0.012, 0.026, 5.753], [-15.388, 0.042, 5.746], [-11.538, -0.005, 5.788], [-7.722, -0.029, 5.785], [-3.852, -0.014, 5.772], [-3.876, 3.999, 7.653], [-1.891, 2.745, 7.658], [-7.707, 3.971, 7.663], [-13.484, 2.811, 7.652], [-17.288, 2.799, 7.681], [-19.216, 4.125, 7.676], [-15.387, 4.169, 7.679], [-5.795, 2.626, 7.669], [-11.55, 4.103, 7.746], [-9.649, 2.666, 7.759], [-15.381, 0.138, 9.564], [-5.817, 1.207, 9.554], [-19.181, 0.083, 9.574], [-13.508, 1.547, 9.592], [-7.719, 5.2, 9.629], [-3.974, 5.138, 9.689], [-17.293, 1.509, 9.632], [-9.61, 1.198, 9.636], [-1.818, 1.594, 9.696], [-11.669, 0.068, 9.655], [-1.933, 4.904, 11.423], [-3.793, 1.696, 11.444], [-14.934, 4.744, 11.696], [-6.593, 1.915, 11.673], [-13.607, 2.579, 11.744], [-7.753, 4.01, 11.716], [-17.228, 2.37, 11.82], [-18.552, 5.026, 11.834], [-12.286, 4.78, 11.807], [-9.117, 1.843, 11.816], [-4.457, 4.32, 11.826], [-1.195, 2.32, 11.83], [-13.816, 0.561, 13.721], [-18.777, 3.268, 13.72], [-17.107, 0.539, 13.748], [-5.931, 3.274, 13.758], [-15.489, 3.205, 13.698], [-7.538, 0.592, 13.777], [-2.74, 3.244, 13.794], [-1.111, 0.542, 13.803], [-10.67, 0.549, 13.813], [-4.298, 0.53, 13.848], [-12.242, 3.264, 13.882], [-9.077, 3.302, 13.913], [-17.092, 4.146, 14.94], [-18.686, 1.434, 14.982], [-15.478, 1.409, 14.941], [-13.859, 4.159, 14.982], [-12.258, 1.429, 15.026], [-5.915, 1.448, 15.027], [-2.689, 1.424, 15.058], [-1.086, 4.158, 15.024], [-10.673, 4.204, 15.067], [-9.078, 1.466, 15.075], [-4.294, 4.151, 15.067], [-7.489, 4.203, 15.072], [-17.093, 2.338, 16.163], [-15.482, 5.05, 16.147], [-18.681, 5.044, 16.193], [-13.917, 2.335, 16.192], [-1.059, 2.341, 16.225], [-7.466, 2.352, 16.269], [-5.894, 5.063, 16.241], [-4.293, 2.346, 16.243], [-2.668, 5.058, 16.25], [-12.292, 5.094, 16.25], [-10.699, 2.367, 16.264], [-9.082, 5.098, 16.275], [-9.089, 3.242, 18.463], [-7.467, 0.52, 18.466], [-12.325, 3.222, 18.444], [-10.693, 0.524, 18.465], [-15.501, 3.249, 18.411], [-13.931, 0.524, 18.427], [-18.672, 3.227, 18.416], [-17.074, 0.516, 18.406], [-2.664, 3.22, 18.442], [-1.048, 0.512, 18.431], [-5.871, 3.24, 18.459], [-4.284, 0.513, 18.453], [-9.085, 5.071, 20.65], [-7.476, 2.35, 20.657], [-12.311, 5.074, 20.64], [-10.701, 2.355, 20.647], [-15.509, 5.071, 20.645], [-13.912, 2.351, 20.646], [-18.693, 5.074, 20.634], [-17.097, 2.352, 20.64], [-2.659, 5.073, 20.639], [-1.055, 2.355, 20.638], [-5.867, 5.067, 20.658], [-4.262, 2.349, 20.652], [-10.698, 4.166, 21.859], [-9.088, 1.442, 21.862], [-13.91, 4.167, 21.864], [-12.306, 1.445, 21.86], [-17.104, 4.17, 21.865], [-15.51, 1.446, 21.869], [-1.059, 4.175, 21.858], [-18.696, 1.452, 21.86], [-4.257, 4.166, 21.867], [-2.656, 1.447, 21.863], [-7.475, 4.16, 21.869], [-5.866, 1.441, 21.87], [-9.088, 3.253, 23.077], [-7.478, 0.531, 23.079], [-12.306, 3.261, 23.076], [-10.699, 0.538, 23.069], [-15.513, 3.265, 23.088], [-13.91, 0.543, 23.085], [-18.701, 3.269, 23.084], [-17.109, 0.547, 23.09], [-2.65, 3.264, 23.082], [-1.058, 0.548, 23.086], [-5.862, 3.251, 23.085], [-4.254, 0.538, 23.086], [-9.092, 5.08, 25.258], [-7.468, 2.359, 25.264], [-12.306, 5.108, 25.268], [-10.708, 2.362, 25.261], [-15.531, 5.106, 25.3], [-13.92, 2.393, 25.283], [-18.707, 5.091, 25.331], [-17.128, 2.394, 25.318], [-2.642, 5.09, 25.303], [-1.043, 2.388, 25.327], [-5.857, 5.084, 25.268], [-4.219, 2.379, 25.286]]}}, {"contact_face": "(0001)", "contact_strains_percent": [3.2, 1.1], "area_angstrom2": 104.6, "formula": "C48Al36Nb98Si132", "electron_barrier_eV": 0.32, "hole_barrier_eV": 0.8, "interface_energy_J_per_m2": 0.4, "k_mesh": [4, 2, 1], "largest_force_eV_per_angstrom": 0.111, "relaxation_settled": true, "thickest_mixed_layer_angstrom": 0.4, "contact_atoms": 182, "contact_atoms_over_3.6_angstrom_from_the_semiconductors": 141, "structure_from_the_learned_potential": {"lattice_angstrom": [[-7.693, 5.44, 0.0], [-3.846, -10.879, 0.0], [-2.448, 2.23, 50.555]], "species": ["Nb", "Nb", "Nb", "Nb", "Nb", "Nb", "Nb", "Nb", "Nb", "Nb", "Nb", "Nb", "C", "C", "C", "C", "C", "C", "C", "C", "C", "C", "C", "C", "Nb", "Nb", "Nb", "Nb", "Nb", "Nb", "Nb", "Nb", "Nb", "Nb", "Nb", "Nb", "Si", "Si", "Si", "Si", "Si", "Si", "Si", "Si", "Si", "Si", "Si", "Nb", "Si", "Si", "Si", "Si", "Si", "Si", "Si", "Si", "Si", "Si", "Si", "Si", "Si", "Si", "Si", "Si", "Si", "Si", "Si", "Si", "Si", "Si", "Si", "Si", "Si", "Si", "Si", "Si", "Si", "Si", "Si", "Si", "Si", "Si", "Si", "Si", "Si", "Si", "Si", "Si", "Si", "Si", "Si", "Si", "Si", "Si", "Si", "Si", "Si", "Si", "Si", "Si", "Si", "Si", "Si", "Si", "Si", "Si", "Si", "Si", "Si", "Si", "Si", "Si", "Si", "Si", "Si", "Si", "Si", "Si", "Si", "Si", "Si", "Si", "Si", "Si", "Si", "Si", "Si", "Si", "Si", "Si", "Si", "Si", "Si", "Si", "Si", "Si", "Si", "Si", "Si", "Si", "Si", "Si", "Si", "Si", "Si", "Si", "Si", "Si", "Si", "Si", "Si", "Si", "Si", "Si", "Si", "Si", "Si", "Si", "Nb", "Si", "Si", "Si", "Si", "Si", "Si", "Si", "Si", "Si", "Si", "Si", "Nb", "Nb", "Nb", "Nb", "Nb", "Nb", "Nb", "Nb", "Nb", "Nb", "Nb", "Nb", "C", "C", "C", "C", "C", "C", "C", "C", "C", "C", "C", "C", "Nb", "Nb", "Nb", "Nb", "Nb", "Nb", "Nb", "Nb", "Nb", "Nb", "Nb", "Nb", "Al", "Al", "Al", "Al", "Al", "Al", "Al", "Al", "Al", "Al", "Al", "Al", "Nb", "Nb", "Nb", "Nb", "Nb", "Nb", "Nb", "Nb", "Nb", "Nb", "Nb", "Nb", "C", "C", "C", "C", "C", "C", "C", "C", "C", "C", "C", "C", "Nb", "Nb", "Nb", "Nb", "Nb", "Nb", "Nb", "Nb", "Nb", "Nb", "Nb", "Nb", "Al", "Al", "Al", "Al", "Al", "Al", "Al", "Al", "Al", "Al", "Al", "Al", "Nb", "Nb", "Nb", "Nb", "Nb", "Nb", "Nb", "Nb", "Nb", "Nb", "Nb", "Nb", "C", "C", "C", "C", "C", "C", "C", "C", "C", "C", "C", "C", "Nb", "Nb", "Nb", "Nb", "Nb", "Nb", "Nb", "Nb", "Nb", "Nb", "Nb", "Nb", "Al", "Al", "Al", "Al", "Al", "Al", "Al", "Al", "Al", "Al", "Al", "Al"], "cartesian_positions_angstrom": [[-3.272, -1.693, -16.239], [-5.523, 3.324, -16.238], [-5.848, 0.114, -16.241], [-8.748, -1.21, -16.227], [-2.961, 1.504, -16.236], [-3.913, -8.025, -16.227], [-0.388, -0.314, -16.223], [-6.149, -3.068, -16.213], [-8.418, 1.971, -16.206], [-9.024, -4.409, -16.2], [-3.601, -4.839, -16.188], [-6.475, -6.208, -16.176], [-7.682, 0.298, -15.046], [-4.794, 1.644, -15.055], [-2.21, -0.149, -15.04], [-7.958, -2.902, -15.029], [-5.736, -7.896, -15.023], [-5.074, -1.563, -15.016], [-10.839, -4.28, -15.009], [-7.342, 3.466, -15.004], [-2.86, -6.474, -14.996], [-2.536, -3.328, -14.997], [-8.294, -6.062, -14.99], [-5.415, -4.706, -14.94], [-4.037, -0.037, -13.868], [-9.8, -2.728, -13.863], [-6.925, -1.348, -13.847], [-6.55, 1.766, -13.838], [-4.953, -9.497, -13.815], [-7.58, -7.75, -13.79], [-10.123, -5.981, -13.788], [-4.654, -6.416, -13.785], [-1.507, -1.78, -13.774], [-4.347, -3.194, -13.75], [-1.769, -4.956, -13.71], [-7.239, -4.531, -13.681], [-3.701, -8.228, -11.838], [-3.669, -1.446, -11.739], [-6.052, -8.449, -11.699], [-8.505, -1.077, -11.682], [-7.681, 4.196, -11.678], [-6.085, -2.854, -11.68], [-5.618, 2.903, -11.681], [-3.226, -5.899, -11.683], [-8.678, -3.459, -11.663], [-7.379, -6.35, -11.657], [-1.918, -3.12, -11.63], [-5.984, -0.06, -11.564], [-0.048, -0.018, -9.671], [-3.878, -0.136, -9.664], [-2.019, 1.3, -9.643], [-5.696, 1.505, -9.63], [-9.575, -4.209, -9.63], [-7.736, 0.036, -9.603], [-5.812, -3.999, -9.598], [-3.815, -5.237, -9.529], [-7.613, -5.507, -9.488], [-1.875, -3.958, -9.456], [-9.606, -2.73, -7.774], [-3.842, -6.812, -7.767], [-5.747, -8.215, -7.713], [-7.677, 4.143, -7.687], [-7.702, -1.345, -7.696], [-5.771, 2.746, -7.656], [-3.88, -1.352, -7.662], [-5.793, -2.693, -7.665], [-7.642, -6.867, -7.627], [-1.906, -2.612, -7.594], [-5.766, -4.088, -5.77], [-5.785, 1.35, -5.759], [-1.934, -4.082, -5.76], [-5.748, -9.528, -5.763], [-9.6, -4.051, -5.796], [-3.849, 0.02, -5.76], [-7.69, -5.436, -5.759], [0.033, 0.023, -5.75], [-3.849, -5.467, -5.799], [-7.712, -0.001, -5.767], [-3.846, -1.36, -3.846], [-7.693, -6.8, -3.846], [-7.693, 4.08, -3.846], [-3.846, -6.8, -3.846], [-7.693, -1.36, -3.846], [-5.77, -8.159, -3.846], [-5.77, -2.72, -3.846], [-9.616, -2.72, -3.846], [-1.923, -2.72, -3.846], [-5.77, 2.72, -3.846], [-5.77, -9.519, -1.923], [-5.77, -4.08, -1.923], [-9.616, -4.08, -1.923], [-1.923, -4.08, -1.923], [-5.77, 1.36, -1.923], [-3.846, -5.44, -1.923], [-3.846, 0.0, -1.923], [-7.693, 0.0, -1.923], [0.0, 0.0, -1.923], [-7.693, -5.44, -1.923], [-3.846, -6.8, 0.0], [-3.846, -1.36, 0.0], [-7.693, -1.36, 0.0], [-7.693, 4.08, 0.0], [-7.693, -6.8, 0.0], [-1.923, -2.72, 0.0], [-5.77, -8.159, 0.0], [-5.77, 2.72, 0.0], [-9.616, -2.72, 0.0], [-5.77, -2.72, 0.0], [-1.923, -4.08, 1.923], [-5.77, -9.519, 1.923], [-5.77, 1.36, 1.923], [-9.616, -4.08, 1.923], [-5.77, -4.08, 1.923], [0.0, 0.0, 1.923], [-3.846, -5.44, 1.923], [-7.693, -5.44, 1.923], [-7.693, 0.0, 1.923], [-3.846, 0.0, 1.923], [-7.693, 4.08, 3.846], [-3.846, -6.8, 3.846], [-7.693, -6.8, 3.846], [-7.693, -1.36, 3.846], [-3.846, -1.36, 3.846], [-9.616, -2.72, 3.846], [-1.923, -2.72, 3.846], [-5.77, -2.72, 3.846], [-5.77, 2.72, 3.846], [-5.77, -8.159, 3.846], [-9.617, -4.068, 5.776], [-1.936, -4.098, 5.742], [-5.802, -4.1, 5.759], [-5.77, 1.361, 5.769], [-5.744, -9.513, 5.786], [-7.701, 0.015, 5.755], [0.017, -0.004, 5.776], [-3.84, 0.026, 5.749], [-7.711, -5.47, 5.792], [-3.87, -5.445, 5.784], [-5.825, -2.632, 7.601], [-1.906, -2.68, 7.598], [-3.843, -1.387, 7.619], [-7.677, -6.893, 7.693], [-9.644, -2.663, 7.679], [-7.661, 4.054, 7.691], [-3.881, -6.773, 7.745], [-7.743, -1.284, 7.714], [-5.766, 2.645, 7.74], [-5.747, -8.226, 7.769], [-9.658, -4.169, 9.461], [-7.674, -5.424, 9.516], [-3.904, -5.21, 9.558], [-1.913, -3.921, 9.553], [-5.883, -3.803, 9.593], [-3.836, -0.179, 9.596], [-1.96, 1.213, 9.668], [-7.677, 5.297, 9.68], [-5.701, 1.231, 9.654], [-7.784, 0.037, 9.681], [-5.756, -5.594, 11.48], [-9.469, -3.336, 11.59], [-5.281, 2.459, 11.624], [-6.12, -8.407, 11.646], [-1.907, -2.898, 11.678], [-8.411, -6.029, 11.717], [-8.185, -1.201, 11.686], [-7.182, 4.106, 11.717], [-3.632, -1.202, 11.718], [-6.104, -2.716, 11.732], [-3.238, -5.169, 11.89], [-3.94, -7.655, 11.921], [-4.218, -2.858, 13.657], [-7.459, -7.344, 13.707], [-1.334, -1.431, 13.728], [-3.891, 0.433, 13.739], [-7.108, -4.21, 13.768], [-9.988, -5.423, 13.768], [-1.644, -4.617, 13.771], [-6.784, -1.028, 13.817], [-6.51, 2.252, 13.826], [-9.71, -2.279, 13.858], [-4.88, -9.081, 13.915], [-4.53, -5.999, 13.963], [-4.922, -1.136, 14.932], [-2.405, -2.931, 14.977], [-2.13, 0.228, 14.991], [-7.835, -2.485, 15.008], [-7.514, 0.685, 15.002], [-4.698, 2.066, 15.01], [-8.202, -5.657, 15.029], [-5.319, -4.276, 15.029], [-7.228, 3.899, 15.023], [-10.743, -3.814, 15.077], [-5.645, -7.492, 15.093], [-2.694, -6.086, 15.121], [-3.159, -1.281, 16.18], [-5.704, 0.525, 16.186], [-5.414, 3.737, 16.206], [-6.006, -2.621, 16.206], [-0.299, 0.08, 16.217], [-8.294, 2.356, 16.209], [-8.911, -3.958, 16.23], [-6.394, -5.808, 16.235], [-3.466, -4.401, 16.225], [-2.885, 1.898, 16.234], [-8.571, -0.801, 16.251], [-3.785, -7.62, 16.323], [-3.916, 0.366, 18.432], [-6.466, 2.196, 18.424], [-6.743, -0.954, 18.44], [-7.09, -4.103, 18.438], [-7.458, -7.309, 18.439], [-1.359, -1.421, 18.43], [-1.645, -4.553, 18.438], [-9.615, -2.321, 18.452], [-10.004, -5.492, 18.433], [-4.218, -2.743, 18.439], [-4.557, -5.881, 18.444], [-4.906, -9.166, 18.442], [-2.846, 1.906, 20.645], [-5.407, 3.722, 20.645], [-5.72, 0.551, 20.655], [-6.038, -2.617, 20.658], [-6.367, -5.791, 20.642], [-0.277, 0.092, 20.646], [-8.284, 2.367, 20.651], [-8.599, -0.803, 20.644], [-8.924, -3.983, 20.645], [-3.159, -1.262, 20.659], [-3.476, -4.427, 20.649], [-3.802, -7.608, 20.617], [-4.658, 2.062, 21.864], [-7.221, 3.874, 21.864], [-7.54, 0.703, 21.865], [-7.862, -2.472, 21.86], [-8.184, -5.648, 21.857], [-2.092, 0.249, 21.863], [-2.409, -2.925, 21.867], [-2.734, -6.103, 21.845], [-10.75, -3.829, 21.845], [-4.976, -1.111, 21.873], [-5.297, -4.288, 21.861], [-5.617, -7.46, 21.844], [-3.907, 0.399, 23.076], [-6.473, 2.211, 23.074], [-6.795, -0.964, 23.075], [-7.115, -4.138, 23.069], [-7.432, -7.309, 23.066], [-1.343, -1.415, 23.074], [-1.666, -4.593, 23.069], [-9.682, -2.324, 23.061], [-10.0, -5.493, 23.066], [-4.228, -2.779, 23.076], [-4.548, -5.955, 23.06], [-4.868, -9.119, 23.062], [-2.839, 1.905, 25.28], [-5.407, 3.716, 25.28], [-5.73, 0.544, 25.283], [-6.053, -2.638, 25.281], [-6.367, -5.812, 25.278], [-0.279, 0.092, 25.281], [-8.295, 2.35, 25.282], [-8.623, -0.824, 25.28], [-8.94, -3.993, 25.279], [-3.163, -1.272, 25.284], [-3.487, -4.457, 25.28], [-3.808, -7.621, 25.278], [-3.911, 0.393, 27.49], [-6.476, 2.206, 27.493], [-6.798, -0.968, 27.486], [-7.117, -4.144, 27.486], [-7.437, -7.316, 27.492], [-1.346, -1.422, 27.492], [-1.668, -4.596, 27.491], [-9.683, -2.329, 27.488], [-10.003, -5.504, 27.491], [-4.231, -2.784, 27.487], [-4.553, -5.957, 27.49], [-4.873, -9.128, 27.492], [-4.66, 2.058, 28.705], [-7.224, 3.869, 28.708], [-7.544, 0.697, 28.703], [-7.863, -2.476, 28.694], [-8.184, -5.651, 28.701], [-2.093, 0.243, 28.703], [-2.415, -2.931, 28.702], [-2.735, -6.101, 28.702], [-10.749, -3.838, 28.701], [-4.98, -1.117, 28.696], [-5.299, -4.29, 28.698], [-5.62, -7.461, 28.704], [-2.839, 1.908, 29.912], [-5.403, 3.723, 29.918], [-5.725, 0.543, 29.912], [-6.046, -2.627, 29.906], [-6.364, -5.796, 29.913], [-0.275, 0.095, 29.917], [-8.292, 2.358, 29.919], [-8.609, -0.817, 29.91], [-8.927, -3.984, 29.906], [-3.163, -1.267, 29.91], [-3.483, -4.44, 29.915], [-3.798, -7.612, 29.911], [-3.898, 0.4, 32.117], [-6.464, 2.21, 32.116], [-6.792, -0.982, 32.121], [-7.117, -4.113, 32.133], [-7.418, -7.295, 32.121], [-1.36, -1.404, 32.123], [-1.673, -4.611, 32.124], [-9.663, -2.337, 32.128], [-9.978, -5.453, 32.125], [-4.245, -2.756, 32.129], [-4.54, -5.954, 32.126], [-4.86, -9.097, 32.121]]}, "structure_relaxed_in_r2scan": {"lattice_angstrom": [[-7.693, 5.44, 0.0], [-3.846, -10.879, 0.0], [-2.363, 2.201, 50.582]], "species": ["Nb", "Nb", "Nb", "Nb", "Nb", "Nb", "Nb", "Nb", "Nb", "Nb", "Nb", "Nb", "C", "C", "C", "C", "C", "C", "C", "C", "C", "C", "C", "C", "Nb", "Nb", "Nb", "Nb", "Nb", "Nb", "Nb", "Nb", "Nb", "Nb", "Nb", "Nb", "Si", "Si", "Si", "Si", "Si", "Si", "Si", "Si", "Si", "Si", "Si", "Nb", "Si", "Si", "Si", "Si", "Si", "Si", "Si", "Si", "Si", "Si", "Si", "Si", "Si", "Si", "Si", "Si", "Si", "Si", "Si", "Si", "Si", "Si", "Si", "Si", "Si", "Si", "Si", "Si", "Si", "Si", "Si", "Si", "Si", "Si", "Si", "Si", "Si", "Si", "Si", "Si", "Si", "Si", "Si", "Si", "Si", "Si", "Si", "Si", "Si", "Si", "Si", "Si", "Si", "Si", "Si", "Si", "Si", "Si", "Si", "Si", "Si", "Si", "Si", "Si", "Si", "Si", "Si", "Si", "Si", "Si", "Si", "Si", "Si", "Si", "Si", "Si", "Si", "Si", "Si", "Si", "Si", "Si", "Si", "Si", "Si", "Si", "Si", "Si", "Si", "Si", "Si", "Si", "Si", "Si", "Si", "Si", "Si", "Si", "Si", "Si", "Si", "Si", "Si", "Si", "Si", "Si", "Si", "Si", "Si", "Si", "Nb", "Si", "Si", "Si", "Si", "Si", "Si", "Si", "Si", "Si", "Si", "Si", "Nb", "Nb", "Nb", "Nb", "Nb", "Nb", "Nb", "Nb", "Nb", "Nb", "Nb", "Nb", "C", "C", "C", "C", "C", "C", "C", "C", "C", "C", "C", "C", "Nb", "Nb", "Nb", "Nb", "Nb", "Nb", "Nb", "Nb", "Nb", "Nb", "Nb", "Nb", "Al", "Al", "Al", "Al", "Al", "Al", "Al", "Al", "Al", "Al", "Al", "Al", "Nb", "Nb", "Nb", "Nb", "Nb", "Nb", "Nb", "Nb", "Nb", "Nb", "Nb", "Nb", "C", "C", "C", "C", "C", "C", "C", "C", "C", "C", "C", "C", "Nb", "Nb", "Nb", "Nb", "Nb", "Nb", "Nb", "Nb", "Nb", "Nb", "Nb", "Nb", "Al", "Al", "Al", "Al", "Al", "Al", "Al", "Al", "Al", "Al", "Al", "Al", "Nb", "Nb", "Nb", "Nb", "Nb", "Nb", "Nb", "Nb", "Nb", "Nb", "Nb", "Nb", "C", "C", "C", "C", "C", "C", "C", "C", "C", "C", "C", "C", "Nb", "Nb", "Nb", "Nb", "Nb", "Nb", "Nb", "Nb", "Nb", "Nb", "Nb", "Nb", "Al", "Al", "Al", "Al", "Al", "Al", "Al", "Al", "Al", "Al", "Al", "Al"], "cartesian_positions_angstrom": [[-3.334, -1.654, -16.236], [-5.583, 3.358, -16.237], [-5.911, 0.157, -16.239], [-8.808, -1.175, -16.233], [-3.022, 1.528, -16.234], [-3.98, -8.002, -16.233], [-0.452, -0.282, -16.225], [-6.216, -3.044, -16.192], [-8.48, 1.995, -16.206], [-9.078, -4.378, -16.205], [-3.665, -4.803, -16.174], [-6.542, -6.182, -16.155], [-7.754, 0.312, -15.03], [-4.869, 1.675, -15.051], [-2.274, -0.118, -15.034], [-8.022, -2.865, -15.028], [-5.795, -7.873, -15.014], [-5.136, -1.523, -15.02], [-10.899, -4.234, -15.026], [-7.388, 3.508, -15.005], [-2.94, -6.453, -15.015], [-2.59, -3.288, -14.991], [-8.369, -6.04, -14.977], [-5.456, -4.659, -14.905], [-4.109, -0.004, -13.85], [-9.853, -2.684, -13.87], [-6.994, -1.325, -13.845], [-6.637, 1.789, -13.843], [-5.028, -9.471, -13.83], [-7.671, -7.738, -13.784], [-10.198, -5.905, -13.795], [-4.728, -6.383, -13.773], [-1.561, -1.745, -13.788], [-4.401, -3.127, -13.726], [-1.842, -4.934, -13.713], [-7.287, -4.518, -13.692], [-3.699, -8.347, -11.799], [-3.614, -1.422, -11.72], [-6.093, -8.432, -11.696], [-8.491, -1.004, -11.644], [-7.663, 4.088, -11.634], [-6.08, -2.834, -11.652], [-5.636, 2.803, -11.662], [-3.262, -6.018, -11.661], [-8.645, -3.376, -11.685], [-7.431, -6.337, -11.67], [-1.872, -3.104, -11.629], [-5.898, -0.068, -11.612], [-0.057, -0.019, -9.693], [-3.871, -0.166, -9.636], [-2.037, 1.309, -9.649], [-5.646, 1.492, -9.628], [-9.605, -4.161, -9.675], [-7.699, 0.03, -9.606], [-5.806, -3.998, -9.607], [-3.814, -5.263, -9.537], [-7.638, -5.486, -9.509], [-1.864, -3.968, -9.465], [-9.615, -2.737, -7.773], [-3.847, -6.814, -7.76], [-5.759, -8.21, -7.718], [-7.686, 4.146, -7.697], [-7.7, -1.36, -7.707], [-5.788, 2.741, -7.653], [-3.873, -1.383, -7.651], [-5.789, -2.717, -7.658], [-7.662, -6.862, -7.643], [-1.899, -2.631, -7.59], [-5.765, -4.099, -5.761], [-5.79, 1.346, -5.759], [-1.932, -4.091, -5.754], [-5.759, -9.527, -5.768], [-9.602, -4.058, -5.796], [-3.852, 0.012, -5.766], [-7.692, -5.442, -5.764], [0.024, 0.022, -5.757], [-3.847, -5.472, -5.798], [-7.713, -0.012, -5.774], [-3.846, -1.36, -3.846], [-7.693, -6.8, -3.846], [-7.693, 4.08, -3.846], [-3.846, -6.8, -3.846], [-7.693, -1.36, -3.846], [-5.77, -8.159, -3.846], [-5.77, -2.72, -3.846], [-9.616, -2.72, -3.846], [-1.923, -2.72, -3.846], [-5.77, 2.72, -3.846], [-5.77, -9.519, -1.923], [-5.77, -4.08, -1.923], [-9.616, -4.08, -1.923], [-1.923, -4.08, -1.923], [-5.77, 1.36, -1.923], [-3.846, -5.44, -1.923], [-3.846, 0.0, -1.923], [-7.693, 0.0, -1.923], [0.0, 0.0, -1.923], [-7.693, -5.44, -1.923], [-3.846, -6.8, 0.0], [-3.846, -1.36, 0.0], [-7.693, -1.36, 0.0], [-7.693, 4.08, 0.0], [-7.693, -6.8, 0.0], [-1.923, -2.72, 0.0], [-5.77, -8.159, 0.0], [-5.77, 2.72, 0.0], [-9.616, -2.72, 0.0], [-5.77, -2.72, 0.0], [-1.923, -4.08, 1.923], [-5.77, -9.519, 1.923], [-5.77, 1.36, 1.923], [-9.616, -4.08, 1.923], [-5.77, -4.08, 1.923], [0.0, 0.0, 1.923], [-3.846, -5.44, 1.923], [-7.693, -5.44, 1.923], [-7.693, 0.0, 1.923], [-3.846, 0.0, 1.923], [-7.693, 4.08, 3.846], [-3.846, -6.8, 3.846], [-7.693, -6.8, 3.846], [-7.693, -1.36, 3.846], [-3.846, -1.36, 3.846], [-9.616, -2.72, 3.846], [-1.923, -2.72, 3.846], [-5.77, -2.72, 3.846], [-5.77, 2.72, 3.846], [-5.77, -8.159, 3.846], [-9.612, -4.067, 5.775], [-1.936, -4.099, 5.744], [-5.796, -4.099, 5.757], [-5.773, 1.369, 5.772], [-5.742, -9.508, 5.786], [-7.698, 0.015, 5.753], [0.02, -0.001, 5.778], [-3.838, 0.032, 5.752], [-7.706, -5.467, 5.789], [-3.868, -5.45, 5.795], [-5.814, -2.64, 7.599], [-1.907, -2.682, 7.6], [-3.838, -1.381, 7.621], [-7.684, -6.883, 7.69], [-9.632, -2.662, 7.676], [-7.667, 4.067, 7.7], [-3.872, -6.776, 7.761], [-7.731, -1.281, 7.711], [-5.771, 2.653, 7.743], [-5.753, -8.214, 7.764], [-9.66, -4.15, 9.474], [-7.691, -5.431, 9.522], [-3.908, -5.246, 9.594], [-1.936, -3.923, 9.561], [-5.882, -3.814, 9.591], [-3.835, -0.175, 9.604], [-1.976, 1.254, 9.676], [-7.7, 5.327, 9.692], [-5.705, 1.236, 9.652], [-7.786, 0.048, 9.675], [-5.782, -5.502, 11.531], [-9.45, -3.212, 11.562], [-5.314, 2.504, 11.58], [-6.066, -8.324, 11.627], [-1.928, -2.907, 11.699], [-8.465, -6.083, 11.687], [-8.082, -1.214, 11.66], [-7.17, 4.189, 11.736], [-3.601, -1.137, 11.744], [-6.139, -2.74, 11.741], [-3.309, -4.978, 11.949], [-3.894, -7.563, 11.904], [-4.214, -2.882, 13.647], [-7.452, -7.338, 13.706], [-1.326, -1.408, 13.728], [-3.88, 0.408, 13.79], [-7.066, -4.202, 13.79], [-9.948, -5.451, 13.812], [-1.644, -4.608, 13.808], [-6.734, -0.994, 13.856], [-6.482, 2.267, 13.848], [-9.682, -2.25, 13.865], [-4.84, -9.085, 13.899], [-4.511, -5.995, 13.972], [-4.901, -1.13, 14.981], [-2.38, -2.942, 14.997], [-2.1, 0.242, 14.987], [-7.795, -2.468, 15.006], [-7.489, 0.707, 14.996], [-4.673, 2.069, 15.008], [-8.157, -5.651, 15.03], [-5.286, -4.271, 15.042], [-7.204, 3.9, 15.028], [-10.698, -3.8, 15.053], [-5.612, -7.507, 15.083], [-2.683, -6.07, 15.144], [-3.133, -1.278, 16.187], [-5.686, 0.554, 16.223], [-5.375, 3.744, 16.228], [-5.987, -2.614, 16.23], [-0.272, 0.086, 16.219], [-8.262, 2.379, 16.224], [-8.884, -3.957, 16.227], [-6.363, -5.816, 16.238], [-3.454, -4.401, 16.26], [-2.848, 1.895, 16.229], [-8.542, -0.789, 16.255], [-3.75, -7.617, 16.32], [-3.869, 0.391, 18.448], [-6.416, 2.229, 18.442], [-6.722, -0.934, 18.454], [-7.058, -4.116, 18.451], [-7.401, -7.288, 18.458], [-1.312, -1.395, 18.444], [-1.618, -4.547, 18.449], [-9.598, -2.292, 18.466], [-9.967, -5.465, 18.444], [-4.171, -2.721, 18.453], [-4.528, -5.905, 18.46], [-4.867, -9.129, 18.454], [-2.822, 1.906, 20.663], [-5.383, 3.723, 20.663], [-5.698, 0.549, 20.666], [-6.017, -2.625, 20.666], [-6.344, -5.797, 20.664], [-0.255, 0.094, 20.664], [-8.263, 2.366, 20.661], [-8.578, -0.805, 20.66], [-8.904, -3.985, 20.663], [-3.136, -1.263, 20.671], [-3.456, -4.433, 20.659], [-3.779, -7.614, 20.645], [-4.632, 2.066, 21.878], [-7.194, 3.878, 21.876], [-7.512, 0.707, 21.875], [-7.833, -2.469, 21.873], [-8.156, -5.643, 21.875], [-2.066, 0.251, 21.878], [-2.384, -2.924, 21.876], [-2.706, -6.097, 21.864], [-10.72, -3.828, 21.869], [-4.95, -1.11, 21.88], [-5.268, -4.283, 21.874], [-5.591, -7.458, 21.869], [-3.879, 0.406, 23.09], [-6.444, 2.22, 23.087], [-6.764, -0.954, 23.089], [-7.083, -4.128, 23.086], [-7.404, -7.301, 23.085], [-1.314, -1.406, 23.088], [-1.634, -4.582, 23.082], [-9.649, -2.314, 23.08], [-9.968, -5.486, 23.085], [-4.198, -2.769, 23.088], [-4.518, -5.944, 23.079], [-4.839, -9.111, 23.082], [-2.831, 1.892, 25.3], [-5.396, 3.703, 25.301], [-5.717, 0.536, 25.301], [-6.036, -2.642, 25.299], [-6.353, -5.817, 25.3], [-0.268, 0.08, 25.301], [-8.283, 2.341, 25.301], [-8.605, -0.829, 25.299], [-8.923, -4.002, 25.299], [-3.152, -1.283, 25.301], [-3.472, -4.461, 25.299], [-3.795, -7.628, 25.298], [-3.88, 0.407, 27.514], [-6.445, 2.219, 27.518], [-6.765, -0.954, 27.512], [-7.083, -4.129, 27.512], [-7.405, -7.3, 27.516], [-1.316, -1.409, 27.517], [-1.638, -4.582, 27.516], [-9.651, -2.313, 27.512], [-9.971, -5.491, 27.516], [-4.199, -2.77, 27.513], [-4.519, -5.941, 27.516], [-4.842, -9.114, 27.516], [-4.634, 2.064, 28.729], [-7.198, 3.876, 28.731], [-7.518, 0.701, 28.728], [-7.836, -2.468, 28.718], [-8.157, -5.644, 28.724], [-2.066, 0.25, 28.729], [-2.389, -2.924, 28.728], [-2.708, -6.094, 28.728], [-10.724, -3.83, 28.724], [-4.954, -1.109, 28.722], [-5.273, -4.284, 28.727], [-5.592, -7.453, 28.73], [-2.818, 1.911, 29.938], [-5.384, 3.726, 29.942], [-5.704, 0.548, 29.94], [-6.027, -2.622, 29.934], [-6.346, -5.793, 29.941], [-0.256, 0.096, 29.943], [-8.271, 2.358, 29.941], [-8.588, -0.817, 29.938], [-8.908, -3.981, 29.927], [-3.144, -1.264, 29.934], [-3.462, -4.435, 29.944], [-3.776, -7.611, 29.938], [-3.858, 0.422, 32.144], [-6.434, 2.238, 32.14], [-6.751, -0.954, 32.151], [-7.091, -4.094, 32.161], [-7.405, -7.284, 32.147], [-1.319, -1.397, 32.144], [-1.63, -4.594, 32.148], [-9.621, -2.326, 32.157], [-9.932, -5.436, 32.151], [-4.212, -2.725, 32.156], [-4.501, -5.939, 32.149], [-4.832, -9.083, 32.147]]}}], "notes_on_the_results": {"notes": ["the search could add or remove atoms at the chemical potentials given, as if from a reservoir, and the interface energy includes what that gained; had the two crystals been their only source, with pure elements left over, the same cells would give 1.24 J/m², or less if those elements reacted in turn"]}, "run_times": ["structure search with the learned potential PET-MAD, 3 runs (216 to 314 atoms): 928 to 1,102 s each on 16 vCPUs (Intel Xeon).", "r²SCAN relaxation in our DFT code (216 atoms): 686 s on 16 vCPUs (Intel Xeon).", "r²SCAN single point in our DFT code (216 atoms): 1,596 s on 16 vCPUs (Intel Xeon).", "r²SCAN relaxation in our DFT code, 2 runs (265 to 314 atoms): 475 to 726 s each on 60 vCPUs (AMD EPYC).", "r²SCAN single point in our DFT code, 2 runs (265 to 314 atoms): 159 to 195 s each on 60 vCPUs (AMD EPYC)."]}